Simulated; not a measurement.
{"formula": "Ag2GeO4", "space_group": "Fddd", "property": "relaxed structure and formation energy", "method": {"name": "r²SCAN", "program": "dft", "known_error": "On oxides and halides in our tests, it missed measured formation enthalpies by 0.07 eV per atom and volumes by 1% on average. Its competing phases and elements may have used any of our builds. Put on one zero, their energies agreed within 0.13 meV per atom in nine of ten, but about one magnetic run in fifty ended in another state."}, "notes": ["A learned potential took the relaxation's first steps, and DFT finished it. No distortion of lower symmetry was looked for, except any that an order of spins or orbitals brings, so the crystal may be unstable against one.", "The hull is built from a list of measured and predicted phases of these elements, in the same method. Most of those were relaxed by a learned potential and then loosely by DFT, which in a few left the potential's cell as it was.", "In our tests the cohesive energies of 22 transition metals missed by 0.4 eV per atom on average, and a compound carries its elements' errors in proportion.", "The formation energy is relative to fcc Ag, diamond Ge and O₂ molecules.", "Our list of phases has no other structure of this formula, so none was compared.", "The relaxed crystal is itself among the listed phases, one from the Materials Project.", "r²SCAN can choose the wrong magnetic order, or give one to a crystal that really has none."], "caution": "Some of these results are doubtful; see the notes after them.", "structure": {"origin_choice": 2, "cell": {"a": 5.96, "b": 10.215, "c": 11.93}, "sites": [["Ag", "16f", 0.125, 0.4713, 0.125], ["Ge", "8a", 0.125, 0.125, 0.125], ["O", "32h", 0.0436, 0.266, 0.4531]], "relaxed_in": "r²SCAN", "before_relaxation": {"source": "a calculated one from the Alexandria database", "space_group": "Fddd", "origin_choice": 2, "cell": {"a": 6.001, "b": 10.554, "c": 12.125}, "sites": [["Ag", "16f", 0.125, 0.4689, 0.125], ["Ge", "8a", 0.125, 0.125, 0.125], ["O", "32h", 0.0438, 0.2678, 0.4535]]}}, "values": {"formation_energy_eV_per_atom": -0.793, "energy_above_hull_meV_per_atom": 75, "cohesive_energy_eV_per_atom": 3.79, "band_gap_eV": 0.2, "gap_is_direct": false, "least_direct_gap_eV": 0.23, "density_g_per_cm3": 6.45, "volume_Å3_per_atom": 12.97, "magnetic_order": "antiferromagnetic", "kind_of_order_is_decided_in_this_method": true, "net_moment_μB_per_formula_unit": 0.0, "dimensions_of_bonding": 3, "is_polar": false, "nearest_neighbours_Å": {"Ge–O": 1.77, "Ag–O": 2.11}, "neighbours": {"Ag": "6 O (2 at 2.11, 2 at 2.23 and 2 at 2.78 Å) and 1 Ag at 3.14 Å", "Ge": "4 O at 1.77 Å [GeO₄ tetrahedron, angles 102 to 116°]", "O": "1 Ge at 1.77 Å and 3 Ag (1 at 2.11, 1 at 2.23 and 1 at 2.78 Å)"}, "shortest_distances_of_other_pairs_Å": {"Ag–Ge": 3.37}, "lowest_mixture_of_other_formulas": [{"formula": "AgO", "space_group": "P2_1/c", "share_of_atoms": 0.571, "formation_energy_eV_per_atom": -0.156, "structure_is_from": "the Materials Project"}, {"formula": "GeO2", "space_group": "P4_2/mnm", "share_of_atoms": 0.429, "formation_energy_eV_per_atom": -1.818, "structure_is_from": "the Materials Project"}], "energy_above_that_mixture_meV_per_atom": 75}, "notes_on_the_results": {"notes": ["Through its 6 O, Ag shares edges with 4 Ag and 1 Ge, and corners with 4 Ag (Ag–O–Ag 117°) and 4 Ge. Through its 4 O, Ge shares edges with 2 Ag, and corners with 8 Ag.", "The band gap is indirect, from a point near k = (0.62, 0.01, 0.36) to a point near k = (0.49, 0, 0.47). At their nearest, the two edges' k-points lie 0.15 Å⁻¹ apart. The least direct gap lies at a point near k = (0.5, 0, 0.47). Here k is in the reciprocal axes of the conventional cell.", "Without a U, the gap in r²SCAN of a compound with moments on an open d shell can be several times too narrow."]}, "run_times": {"relaxation_and_ground_state": ["The learned potential PET-MAD, first guess at the structure, which DFT may not use (14 atoms): 14 s on 4 vCPUs (AMD EPYC).", "r²SCAN single point, 10 runs (14 atoms): from 9 s (5×5×5 k-mesh, light settings) to 23 s (5×5×5 k-mesh, spin-polarised, light settings) on 4 vCPUs (AMD EPYC), summing to 2.2 min.", "r²SCAN single point, 9 runs: from 7 s (14 atoms, 5×5×5 k-mesh, spin-polarised, light settings) to 20 s (14 atoms, 240 k-points, spin-polarised) on 16 vCPUs, summing to 1.7 min.", "r²SCAN relaxation, 7 runs (spin-polarised): from 17 s (14 atoms, 245 k-points, 6 steps) to 26 s (28 atoms, 54 k-points, 6 steps) on 16 vCPUs (AMD EPYC), summing to 2.6 min.", "r²SCAN single point (14 atoms, 5×5×5 k-mesh, spin-polarised, light settings): 43 s on 16 vCPUs (AMD EPYC).", "r²SCAN single point with band energies, 3 runs (14 atoms, 240 k-points, spin-polarised): from 18 s (bands at 34 k-points) to 30 s (bands at 151 k-points) on 16 vCPUs (AMD EPYC), summing to 67 s.", "Together these used 1.8 vCPU-hours."]}}